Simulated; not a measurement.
{"formula": "Rb3K2NaBr6", "space_group": "C2/m", "property": "orbital make-up of the electronic states", "method": {"name": "r²SCAN+rVV10, with Löwdin's projections of the states", "program": "our DFT code", "known_error": "In our tests on 61 crystals, our DFT code and VASP agreed within 0.05 eV on a centre and 1 point on a share nine times in ten, but another choice of orbitals often changes a share by 10 to 60% of itself, and typically moves a centre by 0.1 eV, or by 0.3 for an early metal's d and 0.7 for a metal's p."}, "notes": ["Our DFT code projects the states on free atoms' orbitals, made orthogonal by Löwdin's method, and our own script averages over energy, so counts and shares are approximate.", "A shell's centre is the mean energy of the middle 80% of its filled states, over all its element's atoms, and its marks are the means around their 10% and 90% points. Its count includes its share of the bonds, so a formally empty shell has one too.", "Energies are from the valence-band top, and states are counted down to −17 eV. A shell may have gaps between its marks, so its centre is a mean and needn't be a level. Weight in a distant band can pull a mark far out, and the centre too.", "The shares of the highest filled and the lowest empty state are means over any states that are degenerate with them. Those within 0.3 eV can differ, since a flatter band nearby can outweigh that state.", "These states are calculated without spin–orbit coupling, which would split Br 4p and Rb 4p.", "The remaining notes are on the crystal's structure and ground state.", "The gap of a halide in r²SCAN+rVV10 is typically 25 to 35% too narrow, by our tests."], "caution": "Some of these results are doubtful; see the notes after them.", "structure": {"cell": {"a": 8.052, "b": 13.936, "c": 8.111, "beta": 109.37}, "sites": [["Rb", "2a", 0, 0, 0], ["Rb", "4g", 0, 0.329, 0], ["K", "4h", 0, 0.1656, 0.5], ["Na", "2d", 0, 0.5, 0.5], ["Br", "4i", 0.2594, 0, 0.7307], ["Br", "8j", 0.2342, 0.3411, 0.7268]], "relaxed_in": "r²SCAN+rVV10", "starting_structure": "a calculated one from the Alexandria database"}, "values": {"filled_shells": {"Rb 4p": {"electrons_per_atom": 6.0, "centre_eV": -8.81, "lower_mark_eV": -8.9, "upper_mark_eV": -8.7}, "K 3p": {"electrons_per_atom": 6.0, "centre_eV": -11.37, "lower_mark_eV": -11.5, "upper_mark_eV": -11.3}, "Br 4p": {"electrons_per_atom": 5.8, "centre_eV": -0.5, "lower_mark_eV": -1.0, "upper_mark_eV": -0.2}}, "shares_within_0.3_eV_of_the_valence_band_top_percent": {"Br 4p": 98, "the rest": 2}, "shares_within_0.3_eV_of_the_conduction_band_bottom_percent": {"Br 4p": 2, "the rest": 98}, "shares_of_the_highest_filled_state_percent": {"Br 4p": 99, "the rest": 1}, "shares_of_the_lowest_empty_state_percent": {"the rest": 100}}, "ground_state": {"method": "r²SCAN+rVV10", "program": "our DFT code", "energy_above_hull_meV_per_atom": 18, "magnetic_order": "none"}, "notes_on_the_results": {"notes": ["The highest energy at which Rb 4p holds most of the states is −8.71 eV, and the next band begins 7.40 eV above that. The highest energy at which K 3p holds most of the states is −11.31 eV, and the next band begins 2.40 eV above that.", "The rest of the states lies in shells that aren't named, such as most elements' outer s, or in no orbital, as between the atoms. At the conduction-band bottom it is so large that the named shells are a poor description. Most metals' empty p shells aren't projected on, so their neighbours' counts and shares take in part of that weight."]}, "run_times": {"this_property": ["Our DFT code, r²SCAN+rVV10 single point with density of states (12 atoms, 4×4×4 k-mesh, 648-point k-mesh for the density of states): 61 s on 16 vCPUs (Intel Xeon)."]}}